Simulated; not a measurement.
{"formula": "Eu4AmO(BO3)3", "space_group": "Cm", "property": "a calculation that gave no result", "of": {"calculation": "a swap", "settings": {"elements": "metals"}}, "method": {"name": "a swap, for the crystal as relaxed in r²SCAN", "program": "dft"}, "notes": ["The remaining notes are on the crystal's structure and ground state.", "Nearly all the compounds of Am from which the hull is built are copies of like elements' compounds, so a missing competing phase is likelier than usual.", "r²SCAN can make the volume of a compound of divalent Eu 5% too small.", "A partly filled 5f shell has several states in r²SCAN, and a calculation can end in one that is up to 0.1 eV per atom above the lowest, with another gap and another ranking of the magnetic orders. In our tests against measurement, r²SCAN bound trivalent americium too weakly, by about 0.8 eV for each Am atom, and tetravalent by 0.4. So it can make americium divalent where it really isn't.", "The ground state's moments on americium are the spins alone, without the orbital moments that spin–orbit coupling brings. In trivalent americium, the usual kind, the orbital moment cancels the spin, so americium may really have no moment.", "r²SCAN can give a metal moments that are too large, or that the real one lacks, and can choose the wrong order."], "caution": "The crystal's structure or ground state is in some doubt; see the notes after the results.", "structure": {"cell": {"a": 8.395, "b": 16.546, "c": 3.759, "beta": 101.45}, "sites": [["Eu", "4b", 0, 0.1123, 0], ["Eu", "4b", 0.1072, 0.3231, 0.3204], ["Am", "2a", 0.353, 0, 0.6697], ["B", "2a", 0.7325, 0, 0.3741], ["B", "4b", 0.2972, 0.1977, 0.7492], ["O", "2a", 0.1775, 0, 0.085], ["O", "2a", 0.5654, 0, 0.2883], ["O", "4b", 0.1444, 0.1779, 0.5556], ["O", "4b", 0.3177, 0.4277, 0.4178], ["O", "4b", 0.3168, 0.2685, 0.9455], ["O", "4b", 0.4287, 0.1473, 0.7432]], "relaxed_in": "r²SCAN", "starting_structure": "a guess, made by putting other elements into another crystal's structure, with its cell estimated from like compounds, by learned potentials and a fit to DFT's volumes"}, "ground_state": {"method": "r²SCAN", "program": "dft", "energy_above_hull_meV_per_atom": 2, "magnetic_order": "ferromagnetic", "kind_of_order_is_decided_in_this_method": false}, "notes_on_the_results": {"notes": ["It was stopped before it finished.", "The remaining notes are on the crystal's structure and ground state.", "The magnetic order is undecided, since the lowest states are too close to rank with confidence.", "The ground state's Fermi level lies less than 0.1 eV below a gap of about 0.4 eV, with 1 hole between them for every 18 atoms. r²SCAN puts europium's filled 4f states too high, which often closes a gap, and then makes its magnetic order unreliable. In that functional the crystal's electrons nearly fill whole bands, so the real one may well be a semiconductor. r²SCAN puts the filled 5f levels of americium too high and the empty ones too low, which can close a gap, and then makes its magnetic order unreliable. Such salts are usually insulators, so the real crystal may well have a gap."]}, "run_times": {"this_calculation": ["Choice of a supercell: 2 s on 16 vCPUs (Intel Xeon).", "r²SCAN relaxation in a fixed cell, 3 runs (54 atoms, 3×3×3 k-mesh, spin-polarised): from 49 min (9 steps) to 3.0 h (26 steps) on 16 vCPUs (Intel Xeon), summing to 6.6 h.", "r²SCAN relaxation in a fixed cell, 4 runs (54 atoms, 3×3×3 k-mesh, spin-polarised): from 93 min (6 steps) to 4.4 h (22 steps) on 32 vCPUs (Intel Xeon), summing to 13 h.", "r²SCAN relaxation in a fixed cell, with its SCF unconverged, 13 runs (54 atoms, 3×3×3 k-mesh, spin-polarised): from 9.6 min to 3.7 h (14 steps) on 16 vCPUs, summing to 8.7 h.", "r²SCAN single point, 3 runs (spin-polarised): from 2.6 min (18 atoms, 81 k-points) to 51 min (54 atoms, 3×3×3 k-mesh) on 16 vCPUs (Intel Xeon), summing to 92 min.", "r²SCAN single point, 6 runs (spin-polarised): from 23 min (54 atoms, 3×3×3 k-mesh) to 48 min (18 atoms, 576 k-points) on 32 vCPUs (Intel Xeon), summing to 3.2 h.", "r²SCAN single point, with its SCF unconverged, 7 runs (spin-polarised): from 7.3 min (54 atoms, 3×3×3 k-mesh) to 64 min (18 atoms, 576 k-points) on 16 vCPUs, summing to 2.6 h.", "r²SCAN relaxation in a fixed cell, unfinished, 4 runs (54 atoms, 3×3×3 k-mesh, spin-polarised): 5.0 h each on 32 vCPUs (Intel Xeon), summing to 20 h.", "Together these used 1469 vCPU-hours."]}}